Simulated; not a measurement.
{"formula": "CrRh4CuIn2", "space_group": "P4/mmm", "property": "relaxed structure and formation energy", "method": {"name": "r²SCAN", "program": "dft", "known_error": "On magnetic metals in our tests, it missed measured formation enthalpies by 0.08 eV per atom and volumes by 2% on average. Its competing phases and elements may have used any of our builds. Put on one zero, their energies agreed within 0.13 meV per atom in nine of ten, but about one magnetic run in fifty ended in another state."}, "notes": ["A learned potential took the relaxation's first steps, and DFT finished it. No distortion of lower symmetry was looked for, except any that an order of spins or orbitals brings, so the crystal may be unstable against one.", "The hull is built from a list of measured and predicted phases of these elements, in the same method. Most of those were relaxed by a learned potential and then loosely by DFT, which in a few left the potential's cell as it was.", "In our tests the cohesive energies of 22 transition metals missed by 0.4 eV per atom on average, and a compound carries its elements' errors in proportion.", "The states at the Fermi level are averaged over about 0.1 eV.", "A label such as In1 counts that element's sites, in the structure's order.", "Our list of phases has no other structure of this formula, so none was compared.", "r²SCAN puts the magnetic metals Cr, Fe and Co too low in energy beside many of their compounds, so one that has been made can seem unstable, most of all where that element is among its competing phases. In our tests, the formation energies of CoSb, Co₂P, Zr₂Co, HfCo₂, FeGe, FeSi and Cr₃Si lay about 0.1 to 0.2 eV per atom above measured ones, but those of Pt's alloys with Cr or Fe (CrPt₃, FePt, FePt₃ and Fe₃Pt) lay about as far below.", "r²SCAN can give a metal moments that are too large, or that the real one lacks, and can choose the wrong order."], "values": {"formation_energy_eV_per_atom": -0.29, "energy_above_hull_meV_per_atom": 28, "cohesive_energy_eV_per_atom": 4.53, "band_gap_eV": 0.0, "states_at_fermi_level_per_eV_per_atom": 0.53, "unenhanced_sommerfeld_coefficient_mJ_per_K2_per_mol_of_atoms": 1.24, "density_g_per_cm3": 10.57, "volume_Å3_per_atom": 14.85, "magnetic_order": "antiferromagnetic", "kind_of_order_is_decided_in_this_method": true, "net_moment_μB_per_formula_unit": 0.0, "dimensions_of_bonding": 3, "is_polar": false, "nearest_neighbours_Å": {"Cr–Rh": 2.68, "Rh–In": 2.68, "Rh–Cu": 2.69}, "neighbours": {"Cr": "8 Rh at 2.68 Å and 6 In (4 at 3.08 and 2 at 3.13 Å)", "Rh": "2 Cr at 2.68 Å, 4 In (2 at 2.68 and 2 at 2.69 Å), 2 Cu at 2.69 Å and 6 Rh (4 at 3.08, 1 at 3.11 and 1 at 3.14 Å)", "Cu": "8 Rh at 2.69 Å and 6 In (4 at 3.08 and 2 at 3.13 Å)", "In1": "8 Rh at 2.69 Å, 4 Cu at 3.08 Å and 2 Cr at 3.13 Å", "In2": "8 Rh at 2.68 Å, 4 Cr at 3.08 Å and 2 Cu at 3.13 Å"}, "lowest_mixture_of_other_formulas": [{"formula": "Rh6CuIn5", "space_group": "Cmmm", "share_of_atoms": 0.6, "formation_energy_eV_per_atom": -0.448, "structure_is_from": "Alexandria"}, {"formula": "CrRh", "space_group": "P4/mmm", "share_of_atoms": 0.175, "formation_energy_eV_per_atom": -0.15, "structure_is_by_analogy": true}, {"formula": "CrRh3", "space_group": "Pm-3m", "share_of_atoms": 0.15, "formation_energy_eV_per_atom": -0.155, "structure_is_from": "the Materials Project"}, {"formula": "Cu", "share_of_atoms": 0.075}], "energy_above_that_mixture_meV_per_atom": 28}, "structure": {"cell": {"a": 4.359, "c": 6.253}, "sites": [["Cr", "1a", 0, 0, 0], ["Rh", "4i", 0, 0.5, 0.2489], ["Cu", "1d", 0.5, 0.5, 0.5], ["In", "1b", 0, 0, 0.5], ["In", "1c", 0.5, 0.5, 0]], "relaxed_in": "r²SCAN", "before_relaxation": {"source": "a calculated one from the Open Quantum Materials Database", "space_group": "P4/mmm", "cell": {"a": 4.341, "c": 6.424}, "sites": [["Cr", "1a", 0, 0, 0], ["Rh", "4i", 0, 0.5, 0.2438], ["Cu", "1d", 0.5, 0.5, 0.5], ["In", "1b", 0, 0, 0.5], ["In", "1c", 0.5, 0.5, 0]]}}, "notes_on_the_results": {"notes": ["The formation energy is relative to antiferromagnetic bcc Cr, fcc Rh, fcc Cu and tetragonal In."]}, "run_times": {"relaxation_and_ground_state": ["The learned potential PET-OMat, first guess at the structure, which DFT may not use (8 atoms): 9 s on 4 vCPUs (AMD EPYC).", "r²SCAN single point, 10 runs: from 7 s (8 atoms, 72 k-points, spin-polarised) to 31 s (8 atoms, 720 k-points, spin-polarised) on 4 vCPUs (AMD EPYC), summing to 3.3 min.", "r²SCAN single point, 3 runs (16 atoms, spin-polarised): from 15 s (250 k-points, light settings) to 28 s (360 k-points) on 16 vCPUs (AMD EPYC), summing to 63 s.", "r²SCAN relaxation (8 atoms, 288 k-points, spin-polarised, 6 steps): 11 s on 16 vCPUs (AMD EPYC).", "r²SCAN single point with band energies (16 atoms, 360 k-points, bands at 192 k-points, spin-polarised): 50 s on 16 vCPUs (AMD EPYC).", "Together these used 47 vCPU-minutes."]}}